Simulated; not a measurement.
{"what": "The least recoil energy that knocks Y off a surface, as in sputtering and in the ion step of plasma atomic layer etching", "surface": "bare bixbyite Y₂O₃(111)", "kick": "It's given to the Y atom, 50° from the outward normal, towards one azimuth that was drawn at random from those with no atom straight ahead.", "series": "Other records change the material, its ending, the modifier, its coverage, the kicked atoms or the angle.", "method": "Born–Oppenheimer molecular dynamics in plane-wave PAW DFT, with r²SCAN in VASP, a cutoff of 400 eV and no dipole correction. It has Γ alone, Gaussian smearing of 0.08 eV, whose free energy it follows, and the PAW files O and Y_sv.", "search": "The kicked atoms are given one common velocity, and the rest start still, at 0 K. Velocity Verlet moves them on VASP's forces, with no thermostat and a time step that keeps each move under about 0.1 Å. As bonds stretch, the electrons are solved again from spin-polarised starts, and a lower state is taken. A trial near the threshold then goes back to about where that state became the lower. The energy that it still gains is added to the outward motion of the kicked atoms and their ligands. A trial ends once the leading atom has turned back, or has come clear, with whatever it carries, by 2.5 Å more than the covalent radii's sum and at least 4 Å, or by 0.8 Å less once it's over the whole slab and pulled by under 0.2 eV/Å. One that does neither in 1.6 ps or 700 steps, or that nears the slab's next image, counts as not leaving. One that is clear counts as leaving if it has energy to spare. That is its kinetic energy along the normal, less the binding that remains and the numerical drift of the total energy, of which a hot molecule, or one with atoms that weren't kicked, is charged only its rise's share. The binding comes from the slab and the fragment calculated apart, each neutral and as it stands. Kicks are tried until one that takes it off and one that doesn't lie within 6%. That assumes that a stronger kick never does less, which can fail where the atom runs into others or can take them with it.", "limits": "This is one site and one direction, and counts only the first flight. What leaves is taken to be neutral, and the electrons stay in their lowest state that was found. Their total spin is free to change, which a real flight may be too quick for, and would then cost more. There are no vibrations, which would spread the threshold, and no spin–orbit coupling, which would lower it for a heavy open-shell atom. It isn't the ion energy at which sputtering begins, since an ion passes on only part of its energy, and that has to be turned outwards.", "check_against_measurements": "Three thresholds in r²SCAN were checked against electron-beam damage. A threshold's largest part is the energy to free an atom, which was checked by 24 elements' cohesive energies, without zero-point or spin–orbit terms. In r²SCAN those are a mean of 0.36 eV (6%) off, and the differences between elements 0.51 eV (25%), of which 94% have the right sign. The three thresholds meet the marks that were set beforehand, and those differences miss theirs, of 20%. Neither check has a surface of this sort, so it's unchecked.", "slab": "Y₄₈O₇₂, over 194 Å². The slab was cut from the bulk crystal, with 3 trilayers, of which the lowest is held. Its back is bare and relaxed. Its lattice is r²SCAN+rVV10's, from our DFT code. Its free atoms were relaxed in r²SCAN in VASP, to a largest force of 0.04 eV/Å.", "threshold_in_r²SCAN": {"no_threshold": "The search was stopped unfinished, for want of computing time. A kick of 39.25 eV took the Y off, as YO₂. The threshold may be much lower."}, "the_kicked_atoms": {"about": "In r²SCAN, before the kick. Bonds are judged by distance, up to 1.25 times the covalent radii's sum, but none is counted between a compound's cations, and only one for an H on a non-metal. Bader's charges scatter by about 0.1 e between like atoms.", "kicked_mass_Da": 88.9, "depth_of_the_Y_under_the_highest_atom_Å": 0.82, "bonds_to_the_rest_Å": {"Y–O": [2.18, 2.21, 2.24, 2.24, 2.4]}, "in_the_way": "Going straight, a kicked Y would pass 2.88 Å from Y 106. They're 3.98 Å apart at rest, and their covalent radii sum to 3.80. So it probably has to squeeze past, and the threshold may not be a measure of its bonds alone.", "Bader_charges_e": {"the_kicked_Y": 2.18, "mean_of_the_atoms_that_hold_it": {"O": -1.46}}, "the_slab's_gap_on_these_k_points_eV": 3.63}, "frozen_removal_energy": {"about": "The energy to take the kicked atoms far away with every atom frozen, theirs and the slab's, as single points on the r²SCAN structure. The slab and the free atoms are each neutral, and each the lowest that a few starting spins led to. The other methods start from r²SCAN's electronic states, and only rVV10 has long-range dispersion. Nothing relaxes, so it's more than a desorption energy.", "eV": {"r²SCAN": 18.94, "r²SCAN+rVV10": 19.21, "PBEsol": 19.15, "RPBE": 17.2, "HSE06": 18.86}, "the_methods": "agree that it costs energy", "spread_eV": 2.01, "spread_%_of_r²SCAN's": 10.6, "moments_in_r²SCAN_μB": {"free Y": 1, "the slab that is left": 3.0}}, "trials_in_r²SCAN": [{"kick_eV": 39.25, "outcome": "YO₂ leaves", "after_fs": 143, "steps_calculated": 124, "highest_rise_Å": 5.16, "kinetic_energy_along_the_normal_eV": 4.16, "binding_that_remains_eV": 0.29, "spare_eV": 3.74, "gained_by_changes_of_spin_state_eV": 0.01, "drift_of_the_total_energy_%_of_the_kick": 0.7}, {"kick_eV": 41.71, "outcome": "YO leaves", "after_fs": 175, "steps_calculated": 163, "highest_rise_Å": 6.09, "kinetic_energy_along_the_normal_eV": 2.86, "binding_that_remains_eV": 0.19, "spare_eV": 2.53, "gained_by_changes_of_spin_state_eV": 0.06, "drift_of_the_total_energy_%_of_the_kick": 0.8}], "the_slowest_flight_that_left": {"about": "In r²SCAN, after the kick of 39.25 eV. The rise, the kinetic energy and the pull are along the normal, for the centre of mass of the kicked atoms with any ligands that hung on them, less any that have broken away. Their moment is that within the PAW spheres, which hold only part of it.", "columns": ["fs", "rise_Å", "kinetic_energy_eV", "the_cell's_potential_energy_eV", "pull_back_eV_per_Å", "moment_μB"], "rows": [[8.91, 0.52, 15.3, 3.43, 1.91, 0.0], [17.32, 1.0, 14.86, 6.47, 0.77, 0.0], [27.31, 1.56, 13.73, 8.72, 3.2, 0.0], [36.69, 2.06, 11.67, 8.69, 5.21, 0.0], [46.74, 2.53, 9.09, 10.28, 4.66, 0.0], [59.24, 3.06, 7.22, 16.1, 4.56, 0.0], [72.2, 3.52, 4.76, 17.38, 5.43, 0.15], [89.56, 4.02, 3.3, 18.35, 1.23, 0.07], [109.45, 4.51, 2.31, 19.85, 1.7, 0.11], [134.69, 5.02, 1.35, 19.44, 2.35, 0.16]], "hardest_pull_eV_per_Å": 5.7, "at_a_rise_of_Å": 3.16, "as_YO₂_comes_clear": {"angle_from_the_normal_deg": 55, "kinetic_energy_of_its_sideways_motion_eV": 8.3, "kinetic_energy_of_its_rotation_and_vibration_eV": 2.65, "kinetic_energy_of_the_slab_eV": 5.1, "largest_move_of_an_atom_of_the_slab_Å": 0.97}}, "tests_of_the_method": {"The frozen removal energy in r²SCAN on a shifted 2×2 mesh": {"eV": 18.94, "difference_eV": 0.01, "difference_%": 0.0}}, "structure": {"about": "In Å, with atoms counted from 0.", "cell": [[14.966, 0.0, 0.0], [-7.483, 12.961, 0.0], [0.0, 0.0, 22.0]], "symbols": ["O", "O", "O", "O", "O", "O", "O", "O", "O", "O", "O", "O", "Y", "Y", "Y", "Y", "Y", "Y", "Y", "Y", "Y", "Y", "Y", "Y", "Y", "Y", "Y", "Y", "O", "O", "O", "O", "O", "O", "O", "O", "O", "O", "O", "O", "O", "O", "O", "O", "O", "O", "O", "O", "O", "O", "O", "O", "Y", "Y", "Y", "Y", "Y", "Y", "Y", "Y", "Y", "Y", "Y", "Y", "Y", "Y", "Y", "Y", "O", "O", "O", "O", "O", "O", "O", "O", "O", "O", "O", "O", "O", "O", "O", "O", "O", "O", "O", "O", "O", "O", "O", "O", "Y", "Y", "Y", "Y", "Y", "Y", "Y", "Y", "Y", "Y", "Y", "Y", "Y", "Y", "Y", "Y", "O", "O", "O", "O", "O", "O", "O", "O", "O", "O", "O", "O"], "positions": [[1.81, 9.658, 2.001], [-0.028, 6.558, 2.0], [-1.793, 9.699, 2.0], [3.585, 6.307, 2.317], [-3.818, 6.697, 2.316], [0.222, 12.912, 2.317], [2.027, 3.454, 2.459], [9.456, 9.473, 2.458], [10.955, 0.029, 2.457], [7.666, 6.412, 2.45], [9.199, 3.11, 2.449], [5.573, 3.434, 2.451], [3.394, 8.45, 2.894], [7.278, 2.026, 2.811], [-1.866, 5.791, 2.893], [5.596, 5.64, 2.811], [9.565, 5.29, 2.811], [-1.538, 11.675, 2.894], [7.582, 8.562, 3.041], [-0.003, 8.638, 2.75], [3.754, 2.286, 3.041], [11.103, 2.109, 3.04], [-3.504, 8.785, 3.039], [0.318, 2.337, 3.259], [1.874, 11.597, 3.039], [-5.621, 11.512, 3.259], [5.294, 12.068, 3.259], [1.62, 5.534, 3.039], [7.161, 10.858, 3.368], [13.301, 1.325, 3.368], [1.976, 0.774, 3.368], [5.379, 0.816, 3.641], [5.496, 7.889, 3.642], [11.563, 4.25, 3.64], [-3.515, 11.072, 3.805], [3.86, 10.464, 3.806], [-0.355, 4.382, 3.806], [-1.696, 7.598, 4.076], [-0.058, 10.624, 4.076], [1.743, 7.694, 4.076], [9.205, 5.402, 4.982], [7.555, 2.283, 4.982], [5.68, 5.271, 4.982], [10.995, 1.901, 5.219], [3.628, 2.483, 5.219], [7.816, 8.572, 5.22], [2.033, 12.133, 5.368], [2.005, 5.128, 5.368], [-4.048, 8.655, 5.368], [0.29, 2.111, 5.441], [-5.803, 11.648, 5.441], [5.503, 12.157, 5.441], [11.012, 4.162, 5.814], [7.169, 10.668, 5.843], [5.578, 1.338, 5.815], [13.134, 1.413, 5.843], [2.136, 0.875, 5.843], [5.85, 7.456, 5.815], [-0.001, 4.318, 6.032], [7.48, 4.319, 6.026], [3.738, 10.801, 6.032], [-3.746, 10.798, 6.032], [3.949, 4.475, 6.235], [0.305, 10.927, 6.207], [9.38, 7.298, 6.235], [1.824, 7.228, 6.207], [-2.139, 7.761, 6.206], [9.11, 1.183, 6.235], [-0.294, 6.528, 6.617], [-1.686, 9.946, 6.617], [1.97, 9.443, 6.617], [5.44, 9.464, 6.689], [-2.011, 3.513, 6.689], [-3.439, 12.941, 6.688], [3.96, 6.739, 6.828], [11.336, 6.156, 6.827], [7.143, 0.06, 6.828], [5.756, 3.234, 7.074], [7.403, 6.354, 7.074], [9.281, 3.368, 7.073], [1.692, 1.044, 7.973], [7.538, 10.968, 7.973], [13.211, 0.944, 7.973], [-3.971, 10.529, 8.257], [3.617, 11.131, 8.258], [0.344, 4.258, 8.258], [9.579, 7.82, 8.407], [9.463, 0.75, 8.407], [3.398, 4.386, 8.407], [0.315, 10.74, 8.702], [1.658, 7.312, 8.703], [-1.983, 7.864, 8.703], [-3.983, 12.813, 9.023], [-0.324, 6.303, 8.803], [5.602, 9.999, 9.023], [-1.866, 10.084, 8.802], [2.18, 9.529, 8.802], [-1.628, 3.105, 9.023], [7.379, 0.074, 9.008], [7.48, 12.959, 9.303], [11.206, 6.353, 9.008], [3.855, 6.528, 9.008], [11.564, 0.189, 9.164], [7.682, 6.608, 9.246], [1.861, 2.847, 9.164], [9.362, 2.999, 9.245], [5.396, 3.349, 9.246], [9.015, 9.92, 9.164], [7.294, 2.223, 9.613], [5.758, 5.527, 9.613], [9.388, 5.205, 9.612], [-2.036, 5.184, 9.605], [-1.978, 12.127, 9.605], [4.005, 8.606, 9.605], [11.372, 2.33, 9.75], [3.811, 1.942, 9.75], [7.256, 8.684, 9.75], [5.668, 11.942, 10.061], [0.021, 2.076, 10.06], [-5.698, 11.899, 10.061]], "held_atoms": [0, 1, 2, 3, 4, 5, 6, 7, 8, 9, 10, 11, 12, 13, 14, 15, 16, 17, 18, 19, 20, 21, 22, 23, 24, 25, 26, 27, 28, 29, 30, 31, 32, 33, 34, 35, 36, 37, 38, 39], "kicked_atoms": [103], "direction_of_the_kick": [-0.125, -0.756, 0.643], "moves_of_over_0.2_Å_by_the_end_of_the_trial_at_39.25_eV": {"O 42": [-0.16, -0.12, 0.0], "O 77": [-0.06, -0.28, 0.28], "O 78": [-0.14, 0.02, -0.36], "O 79": [-0.04, 0.17, 0.36], "O 86": [-0.04, -0.17, 0.19], "O 88": [0.23, 0.03, 0.69], "Y 98": [0.05, -0.44, -0.06], "Y 100": [0.15, 0.27, 0.07], "Y 101": [-0.25, 0.1, -0.01], "Y 103": [-0.78, -6.24, 5.16], "Y 105": [-0.13, -0.37, 0.52], "Y 106": [0.01, -0.39, 0.37], "Y 107": [-0.02, -0.07, 0.23], "O 108": [0.1, 0.0, 0.97], "O 109": [-0.29, -4.85, 6.22], "O 110": [-0.95, -4.31, 4.17], "O 115": [-0.01, -0.23, 0.01], "O 116": [-0.02, 0.34, 0.4]}}, "run_times": ["r²SCAN relaxation in VASP (120 atoms): 1,706 s on 32 vCPUs (AMD EPYC).", "single point in VASP (r²SCAN), 6 runs (117 to 120 atoms): 182 to 5,132 s each on 32 vCPUs (AMD EPYC, Intel Xeon).", "single points of a free atom or molecule in VASP, in several spin states (r²SCAN), 3 runs (1 to 3 atoms): 188 to 447 s each on 16 vCPUs (AMD EPYC).", "a leg of a r²SCAN trajectory in VASP, 28 runs (120 atoms): 1,480 to 9,336 s each on 32 vCPUs (AMD EPYC, Intel Xeon).", "single points in VASP (r²SCAN, r²SCAN+rVV10, PBEsol, RPBE), 2 runs (119 to 120 atoms): 375 to 1,691 s each on 32 vCPUs (AMD EPYC).", "single points of a free atom or molecule in VASP, in several spin states (r²SCAN, r²SCAN+rVV10, PBEsol, RPBE) (1 atoms): 525 s on 16 vCPUs (AMD EPYC).", "r²SCAN single point in VASP, with Bader's charges by critic2 (120 atoms): 306 s on 32 vCPUs (Intel Xeon).", "single points in VASP (r²SCAN, HSE06), 2 runs (119 to 120 atoms): 1,606 to 6,100 s each on 32 vCPUs (AMD EPYC, Intel Xeon).", "single points of a free atom or molecule in VASP, in several spin states (r²SCAN, HSE06) (1 atoms): 472 s on 16 vCPUs (AMD EPYC)."]}